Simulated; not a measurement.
{"formula": "Zr3NbV8", "space_group": "R3m", "property": "Bader charges", "method": {"name": "r²SCAN, with Bader's analysis of the density", "program": "our DFT code", "known_error": "In our tests on over 100 crystals, our DFT code's and VASP's mean charges of an element differed by 0.01 e in the median, and by about 0.3 e at most, in perchlorates, where our DFT code's match a calculation with all the electrons."}, "notes": ["Sites are numbered by element in the order of the structure's list, and are given only where an element's atoms differ by 0.05 e or more.", "A Bader charge is not an oxidation state: in a salt it's usually smaller, and in an alloy it also counts how the atoms share the space.", "Our own script averages the atoms' charges, and gives any maximum of the density on a bond between two like atoms of a non-metal or metalloid to those atoms.", "Electrons between the atoms, as in an electride, count as an atom's unless the density has a maximum there.", "The remaining notes are on the crystal's structure and ground state.", "r²SCAN can give a metal moments that are too large, or that the real one lacks, and can choose the wrong order."], "caution": "The crystal's structure or ground state is in some doubt; see the notes after the results.", "structure": {"cell": {"a": 5.184, "c": 25.502}, "sites": [["Zr", "3a", 0, 0, 0], ["Zr", "3a", 0, 0, 0.1252], ["Zr", "3a", 0, 0, 0.503], ["Nb", "3a", 0, 0, 0.626], ["V", "3a", 0, 0, 0.3135], ["V", "3a", 0, 0, 0.8141], ["V", "9b", 0.1652, 0.8348, 0.8992], ["V", "9b", 0.1686, 0.8314, 0.3944]], "relaxed_in": "r²SCAN", "starting_structure": "a calculated one from the Alexandria database"}, "values": {"mean_charges_e": {"Zr": 1.03, "Nb": 0.15, "V": -0.41}, "charges_of_unlike_sites_e": {"Zr1": 1.12, "Zr2": 0.97, "Zr3": 1.01, "V1": -0.27, "V2": -0.47, "V3": -0.38, "V4": -0.45}, "mean_basin_volumes_Å3": {"Zr": 16.2, "Nb": 19.1, "V": 16.3}}, "ground_state": {"method": "r²SCAN", "program": "our DFT code", "energy_above_hull_meV_per_atom": 64, "magnetic_order": "ferrimagnetic", "kind_of_order_is_decided_in_this_method": false}, "notes_on_the_results": {"notes": ["The remaining notes are on the crystal's structure and ground state.", "The magnetic order is undecided, since the lowest states are too close to rank with confidence."]}, "run_times": {"this_property": ["Our DFT code, r²SCAN single point with Bader charges (12 atoms, 512 k-points, spin-polarised): 77 s on 16 vCPUs (AMD EPYC)."]}}